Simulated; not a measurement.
{"formula": "LiAlSi2O6", "space_group": "P2_1/c", "property": "elastic stiffness", "method": {"name": "r²SCAN, from the stresses under small strains with the atoms relaxed, at 0 K", "program": "dft", "known_error": "In our tests of r²SCAN on semiconductors and insulators without moments, the bulk modulus was typically 6% from the measured one (167 crystals), and the shear modulus 4%, mostly too high (57)."}, "notes": ["The remaining notes are on the crystal's structure and ground state.", "The gap in r²SCAN is typically 20 to 30% too narrow, by our tests."], "caution": "Some of these results are doubtful; see the notes after them.", "structure": {"cell": {"a": 9.076, "b": 8.437, "c": 5.166, "beta": 102.69}, "sites": [["Li", "4e", 0.2485, 0.0136, 0.4824], ["Al", "4e", 0.2499, 0.6548, 0.4784], ["Si", "4e", 0.0484, 0.1577, 0.8086], ["Si", "4e", 0.453, 0.1574, 0.2249], ["O", "4e", 0.1079, 0.2195, 0.1113], ["O", "4e", 0.1219, 0.5108, 0.2761], ["O", "4e", 0.1375, 0.669, 0.7565], ["O", "4e", 0.3616, 0.67, 0.2023], ["O", "4e", 0.3826, 0.515, 0.6721], ["O", "4e", 0.3912, 0.2211, 0.48]], "relaxed_in": "r²SCAN", "starting_structure": "a calculated one from the Materials Project"}, "values": {"bulk_modulus_GPa": null, "shear_modulus_GPa": null, "young_modulus_GPa": null, "poisson_ratio": null, "elastically_stable": null, "elastic_constants_GPa": null, "density_g_per_cm3": 3.2}, "measured": ["Measured on LiAlSi2O6 (spodumene, C2/c): density 3.18 g/cm³ (single crystal).", "Measured on LiAl(SiO3)2 (α-spodumene, C2/c): density 3.2 g/cm³ (approximate value).", "Measured on LiAlSi2O6 (α-spodumene, C2/c): density 3.2 g/cm³."], "ground_state": {"method": "r²SCAN", "program": "dft", "energy_above_hull_meV_per_atom": 7, "magnetic_order": "none"}, "notes_on_the_results": {"notes": ["A strain of about 1% moves atoms by up to 0.50 Å, too far for the stresses to be taken as linear in it, so there are no reliable elastic constants. The crystal is very soft along that motion, or unstable. Atoms of the site O1, counting that element's sites in the structure's order, move furthest, one of them roughly along [01−1], under the strain ε₃ = +1% (x along a and y in the plane of a and b).", "A linear fit to the stresses all the same gives, in GPa, C₁₁ = 280, C₁₂ = 89.1, C₁₃ = 21.1, C₂₂ = 232, C₂₃ = 57.2, C₃₃ = 63.4, C₄₄ = 87.2, C₅₅ = 81.9, C₆₆ = 99.1, C₁₅ = 2.8, C₂₅ = −9.1, C₃₅ = −19.8, C₄₆ = −12.9 (atoms relaxed under strains of about 1%, x along a and y in the plane of a and b). Hill's mean of those gives a bulk modulus of 77.5 GPa and a shear modulus of 69.1 GPa. These numbers may be far off, and don't count as results."]}, "run_times": {"this_property": ["r²SCAN relaxation in a fixed cell for the elastic constants, 8 runs (40 atoms, 54 k-points): from 21 s to 62 s (both of those: 5 steps) on 16 vCPUs, summing to 5.2 min."]}}